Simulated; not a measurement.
{"series": "Capture at the levels of Si_Ga–O_i in β-Ga₂O₃", "what_changes": "the charge", "about": "These values are gathered from the members' own records, and the series may have further members that aren't given here. A pair of members is compared in the methods that have both. The methods disagree on it if two put it in opposite orders, each by more than any stated margin, and it's otherwise too close to tell if one is within that margin. Signs are counted likewise. A percentage is null where the mean size is within the margin. Agreement between methods doesn't show that they're right.", "quantities": [{"quantity": "the level above the valence band, in eV", "methods_and_checks": ["DFT, in supercells of 120 to 224 sites, with the screened hybrid HSE06, r²SCAN with 1/ε∞ of exact exchange (DD-r²SCAN), the middle-range hybrid HISS and plain r²SCAN. Each has its own band edges and its own curves, along the line between the two charges' minima. A small v is a vacancy. HSE06's levels passed their lab check, missing 55 measured ones, mostly in Si, Ge and GaN, by 0.13 eV on average (10% of the gap), while HISS's and r²SCAN's failed it. HSE06's differences within a host missed by 0.14 eV, nearly their own mean size, its only three in oxides were about 0.4 eV too shallow, and no gate oxide or silicon nitride was checked."], "members": [{"member": "(+1/0)", "note": "It lies on site 1 of Ga's 2 kinds (4 O at a mean 1.84 Å in the crystal). 0 is never the stable charge. Its own record has further notes.", "HSE06": 3.33, "DD-r²SCAN": 4.0, "HISS": 4.18, "r²SCAN": 2.18}, {"member": "(0/-1)", "note": "It lies on site 1 of Ga's 2 kinds (4 O at a mean 1.84 Å in the crystal). 0 is never the stable charge. Its own record has further notes.", "HSE06": 2.34, "DD-r²SCAN": 3.05, "HISS": 2.86, "r²SCAN": 1.61}], "agreement": {"margin": 0.03, "all methods": {"on_each_member's_sign": {"agree": 2, "disagree": 0}, "on_each_pair's_order": {"disagree": 0}}, "DD-r²SCAN against HSE06": {"on_each_member's_sign": {"agree": 2, "disagree": 0}, "on_each_pair's_order": {"disagree": 0}, "mean_difference": 0.69, "mean_absolute_difference_as_percent_of_the_mean_size": 24.3, "mean_absolute_difference_in_changes_between_members_as_percent_of_their_mean_size": 4.0}, "HISS against HSE06": {"on_each_member's_sign": {"agree": 2, "disagree": 0}, "on_each_pair's_order": {"disagree": 0}, "mean_difference": 0.685, "mean_absolute_difference_as_percent_of_the_mean_size": 24.2, "mean_absolute_difference_in_changes_between_members_as_percent_of_their_mean_size": 33.3}, "r²SCAN against HSE06": {"on_each_member's_sign": {"agree": 2, "disagree": 0}, "on_each_pair's_order": {"disagree": 0}, "mean_difference": -0.94, "mean_absolute_difference_as_percent_of_the_mean_size": 33.2, "mean_absolute_difference_in_changes_between_members_as_percent_of_their_mean_size": 42.4}}}, {"quantity": "the mean of the two charges' relaxation energies, in eV", "methods_and_checks": ["DFT, in supercells of 120 to 224 sites, with the screened hybrid HSE06, r²SCAN with 1/ε∞ of exact exchange (DD-r²SCAN), the middle-range hybrid HISS and plain r²SCAN. Each has its own band edges and its own curves, along the line between the two charges' minima. A small v is a vacancy. These missed their lab check: 20 in HSE06, mostly in GaN, were too large by 0.17 eV on average (53% of their mean), as an offset and not a factor, though changes within a host were good to 28%."], "members": [{"member": "(+1/0)", "note": "It lies on site 1 of Ga's 2 kinds (4 O at a mean 1.84 Å in the crystal). 0 is never the stable charge. Its own record has further notes. HSE06's, DD-r²SCAN's, HISS's and r²SCAN's rest on an extended curve."}, {"member": "(0/-1)", "note": "It lies on site 1 of Ga's 2 kinds (4 O at a mean 1.84 Å in the crystal). 0 is never the stable charge. Its own record has further notes.", "HSE06": 1.79, "DD-r²SCAN": 1.86, "HISS": 1.92, "r²SCAN": 1.52}]}, {"quantity": "the classical barrier to capturing an electron, in eV, where the level is in the gap and the curves give one under 2.5", "methods_and_checks": ["DFT, in supercells of 120 to 224 sites, with the screened hybrid HSE06, r²SCAN with 1/ε∞ of exact exchange (DD-r²SCAN), the middle-range hybrid HISS and plain r²SCAN. Each has its own band edges and its own curves, along the line between the two charges' minima. A small v is a vacancy. These missed their lab check: half of 16 in HSE06 were 0.12 to 2.3 eV where the measured activation energy is under 0.09, so a high one doesn't show that the real capture is slow."], "members": [{"member": "(+1/0)", "note": "It lies on site 1 of Ga's 2 kinds (4 O at a mean 1.84 Å in the crystal). 0 is never the stable charge. Its own record has further notes. HSE06's, DD-r²SCAN's, HISS's and r²SCAN's rest on an extended curve."}, {"member": "(0/-1)", "note": "It lies on site 1 of Ga's 2 kinds (4 O at a mean 1.84 Å in the crystal). 0 is never the stable charge. Its own record has further notes.", "HSE06": 0.0, "DD-r²SCAN": 0.08, "HISS": 0.08, "r²SCAN": 0.01}]}, {"quantity": "the classical barrier to capturing a hole, in eV, where the level is in the gap and the curves give one under 2.5", "methods_and_checks": ["DFT, in supercells of 120 to 224 sites, with the screened hybrid HSE06, r²SCAN with 1/ε∞ of exact exchange (DD-r²SCAN), the middle-range hybrid HISS and plain r²SCAN. Each has its own band edges and its own curves, along the line between the two charges' minima. A small v is a vacancy. These missed their lab check: half of 16 in HSE06 were 0.12 to 2.3 eV where the measured activation energy is under 0.09, so a high one doesn't show that the real capture is slow."], "members": [{"member": "(+1/0)", "note": "It lies on site 1 of Ga's 2 kinds (4 O at a mean 1.84 Å in the crystal). 0 is never the stable charge. Its own record has further notes.", "HSE06": 0.03, "HISS": 0.07, "r²SCAN": 0.01}, {"member": "(0/-1)", "note": "It lies on site 1 of Ga's 2 kinds (4 O at a mean 1.84 Å in the crystal). 0 is never the stable charge. Its own record has further notes. HSE06's and r²SCAN's rest on an extended curve.", "r²SCAN": 0.02}]}]}